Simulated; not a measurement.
{"molecule": "InMeF2", "what": "The cross section and rate for the ionisation of difluoro(methyl)indium by electrons, with its polarisability, in the gas", "formula": "CH3F2In", "ligands": {"Me": "methyl"}, "about": "Each species is calculated as one molecule in vacuum, in its lowest form found. Molecules are chosen to fill series, and some have never been made.", "series": ["The ions of MMeF2, in the gas", "The ions of InF2X, in the gas", "The ions of InMeX2, in the gas", "The ions of InMe₃₋ₙFₙ, in the gas", "The ions of InMeFₙ, in the gas"], "method": {"structure": "The lowest form found of the neutral, a singlet, from starts that the learned potential OrbMol-v2 proposed. It was relaxed in ωB97X-D3(BJ), in PySCF.", "cross_section": "The binary-encounter-Bethe (BEB) model of Kim and Rudd (Phys. Rev. A 50, 3954), a formula with no fitted constant, on the binding and kinetic energies of Hartree–Fock orbitals from PySCF 2.15.1. Those are in def2-TZVP. The level with the largest share (95%) of the orbital that ωB97X-D3(BJ)'s ion lacks is moved to ωB97M-V's vertical ionisation energy, as is any that lies above that, and the others keep Hartree–Fock's energies, which are often too deep. The rates depend strongly on those levels, so they're rougher than the peak. It's the total over all the ions that a collision gives, but leaves out excitation followed by autoionisation. Orbitals of like energies are listed together. Atoms beyond Ne have that basis uncontracted, and SBKJC core potentials, after Huo and Kim (Chem. Phys. Lett. 319, 576). Ionisation from those cores is left out.", "on_G₀W₀'s_levels": "The same sum, on ωB97X-D3(BJ)'s orbitals in that basis, with their binding energies from PySCF's G₀W₀ (density-fitted, by analytic continuation), and with no level moved. Each estimates a band of the photoelectron spectrum, without spin–orbit coupling, though beyond about 20 eV a real band often breaks up into satellites. Levels that DFT puts deeper than 40 eV only keep DFT's energies, and are marked so. A level's make-up is Löwdin's, in the free atoms' orbitals.", "dipole_and_polarisability": "ωB97M-V without its VV10 term, in PySCF, with all electrons in x2c-TZVPPall and diffuse functions. The polarisability is the electronic part alone, from the dipole in small static fields."}, "checks_against_measurements": ["On 13 measured peak cross sections of main-group molecules (etchants, CO2 and halides of Si, Ga, Ge and Sn), BEB on Hartree–Fock's levels is off by a mean of 1.54 Å² (20.6%), and it misses the limits that were set beforehand (20% in values, 50% in their differences, and 85% of those with the right sign). Its mean signed error is -9.8%, and its largest is 3.71 Å². Its differences between related molecules are 38% off, and 10 of the 11 that are clearly not zero have the right sign. On those 13, BEB on G₀W₀'s levels is off by 22.7%, and misses the limits too. On 7 more (alcohols, oxides of nitrogen and C2H2), which are too few to judge, the two are off by 12.5% and 20.6%, or 16.1% and 19.5% with a rough value for SiMe4.", "The rates, and the cross sections away from the peak, aren't checked.", "On 240 measured photoelectron bands up to 20 eV, of 50 small closed-shell molecules with no metal (matched in order), G₀W₀ is off by a mean of 0.24 eV (1.6%) and at most 1.0 eV, which passes the limit of 3% that was set beforehand. On 58 measured first bands of closed shells, many with heavy atoms, G₀W₀ is off by a mean of 0.15 eV (1.3%) and at most 0.5 eV, which passes the limit of 3% that was set beforehand. Radicals' aren't checked.", "On 16 measured polarisabilities (of hydrides, halides, three metallocenes and OsO4), ωB97M-V is off by a mean of 0.31 Å³ (3.6%), which passes the limit of 6% that was set beforehand, as do its trends. It had no case like this one, so this counts as unchecked."], "vertical_ionisation_energy_eV": {"ωB97M-V": 11.69, "PBE0-D3(BJ)": 11.42, "r²SCAN-D4": 11.12, "B2GP-PLYP-D3(BJ)": 11.7, "CCSD(T)": 11.8}, "Hartree–Fock_orbitals_[binding_eV,kinetic_eV,electrons]": [[12.3, 38.2, 2, "moved to the ionisation energy"], [15.1, 84.8, 2], [15.6, 79.0, 4], [15.7, 71.9, 2], [15.8, 79.2, 2], [16.2, 31.4, 2], [16.3, 37.8, 2], [17.1, 69.9, 2], [25.9, 43.0, 2], [29.0, 120.1, 10], [40.5, 104.0, 4], [98.3, 89.5, 6], [145.6, 59.6, 2], [306.3, 435.9, 2], [713.3, 1013.4, 4]], "BEB_cross_section_Å²": {"12 eV": 0.0247, "15 eV": 0.276, "20 eV": 1.59, "30 eV": 3.98, "50 eV": 6.67, "70 eV": 7.71, "100 eV": 8.08, "200 eV": 7.23, "500 eV": 4.73, "1000 eV": 3.0}, "its_peak": {"eV": 104, "Å²": 8.08}, "BEB_rate_coefficient_for_Maxwellian_electrons_m³_per_s": {"kT = 2 eV": {"value": 5e-17, "with_the_methods'_highest_and_lowest_ionisation_energies": [4.8e-17, 6.5e-17]}, "kT = 3 eV": {"value": 6.1e-16, "with_the_methods'_highest_and_lowest_ionisation_energies": [5.9e-16, 7.1e-16]}, "kT = 5 eV": {"value": 5.6e-15, "with_the_methods'_highest_and_lowest_ionisation_energies": [5.5e-15, 6.1e-15]}, "kT = 10 eV": {"value": 3.9e-14, "with_the_methods'_highest_and_lowest_ionisation_energies": [3.8e-14, 4e-14]}}, "on_G₀W₀'s_levels": {"G₀W₀_levels_[binding_eV,kinetic_eV,electrons,make-up]": [[11.8, 54.0, 2, "49% C 2p, 35% F 2p"], [13.3, 86.5, 4, "98% F 2p"], [13.7, 77.7, 6, "88% F 2p"], [15.3, 28.0, 4, "57% C 2p, 36% H 1s"], [15.5, 62.2, 2, "63% F 2p, 23% In 5s"], [23.1, 49.2, 2, "42% C 2s, 34% H 1s"], [25.6, 120.4, 6, "95% In 4d"], [25.8, 121.0, 2, "99% In 4d"], [25.9, 105.9, 2, "84% In 4d"], [34.6, 104.7, 4, "90% F 2s"], [86.0, 89.8, 6, "100% In 4p", "DFT's"], [129.1, 60.4, 2, "99% In 4s", "DFT's"], [280.4, 435.5, 2, "99% C 1s", "DFT's"], [671.9, 1012.9, 4, "100% F 1s", "DFT's"]], "BEB_cross_section_Å²": {"12 eV": 0.0124, "15 eV": 0.463, "20 eV": 2.23, "30 eV": 5.03, "50 eV": 8.01, "70 eV": 9.09, "100 eV": 9.43, "200 eV": 8.33, "500 eV": 5.39, "1000 eV": 3.41}, "its_peak": {"eV": 99, "Å²": 9.43}, "BEB_rate_coefficient_for_Maxwellian_electrons_m³_per_s": {"kT = 2 eV": 7e-17, "kT = 3 eV": 8.6e-16, "kT = 5 eV": 7.5e-15, "kT = 10 eV": 4.9e-14}, "agreement": "Its first level, at 11.80 eV, is 1% above ωB97M-V's vertical ionisation energy. Its peak is 17% above that on Hartree–Fock's levels, and its rate at kT = 3 eV is 41% above theirs."}, "in_ωB97M-V": {"dipole_moment_D": 4.61, "mean_polarisability_Å³": 6.76}, "atoms_in_ωB97X-D3(BJ)_Å": "In 0.000 0.000 0.000; C -1.105 -0.970 -1.512; H -1.834 -0.270 -1.920; H -0.431 -1.289 -2.306; H -1.624 -1.828 -1.089; F 1.587 1.099 -0.244; F -0.374 -0.018 1.908", "run_times": ["ωB97X-D3(BJ) relaxations of a neutral species, with its vibrations, and its single points in four functionals and with spin–orbit coupling, and its ions at that structure, its Hartree–Fock orbitals and its dipole in small fields, in PySCF (7 atoms): 405 s on 4 vCPUs (AMD EPYC).", "ωB97X-D3(BJ) single points of a neutral and its cation, with the neutral's Hartree–Fock orbitals and G0W0 levels, in PySCF (7 atoms): 35 s on 4 vCPUs (AMD EPYC)."]}